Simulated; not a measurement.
{"formula": "La6OsI10", "space_group": "P-1", "property": "Mössbauer parameters", "of": {"nucleus": "189Os"}, "method": {"name": "r²SCAN+rVV10", "program": "dft", "known_error": "In our tests its isomer shifts missed 5 measured ones by 0.18 mm/s on average, of a range of 5.3."}, "notes": ["The parameters are for atoms at rest. They are calculated with harder PAW data than usual. Velocities are for the γ ray of 36.2 keV. The coupling is eQVzz, for the ground level's tabulated quadrupole moment Q of +860 mb (Stone, IAEA, INDC(NDS)-0833, 2021).", "The isomer shift is against a source of ¹⁸⁹Ir, from the density at the nucleus by a straight line that is fitted to the measured shifts of 5 sites. So few sites, none of them in an alloy, make the known error itself unsure, and three of them are complex ions, which we calculated in salts of our own choice. We haven't compared this nucleus's calculated couplings with measured ones.", "Spin–orbit coupling is left out, which can move the gradients at and beside Os and I. In our tests it moved some heavy elements' by next to nothing, and Bi's in Bi₂Se₃ by over half."], "caution": "The crystal's structure or ground state is in some doubt; see the notes after the results.", "structure": {"cell": {"a": 8.058, "b": 9.845, "c": 10.115, "alpha": 108.56, "beta": 97.67, "gamma": 105.92}, "sites": [["La", "2i", 0.0271, 0.7239, 0.9186], ["La", "2i", 0.1196, 0.0418, 0.7468], ["La", "2i", 0.3732, 0.144, 0.1804], ["Os", "1a", 0, 0, 0], ["I", "2i", 0.0895, 0.3731, 0.8164], ["I", "2i", 0.1929, 0.7235, 0.6373], ["I", "2i", 0.2763, 0.087, 0.4637], ["I", "2i", 0.368, 0.4765, 0.2796], ["I", "2i", 0.4488, 0.8134, 0.091]], "relaxed_in": "r²SCAN+rVV10", "starting_structure": "a measured one from the Crystallography Open Database"}, "values": {"sites": {"Os": {"isomer_shift_mm_per_s": -3.03}}}, "ground_state": {"method": "r²SCAN+rVV10", "program": "dft", "energy_above_hull_meV_per_atom": 0, "magnetic_order": "none"}, "notes_on_the_results": {"notes": ["By Löwdin's projections, Os's d orbitals hold 6.97 electrons, and dxy + dx²−y² − (dxz + dyz)/2 − dz² is 0.00, with z along the axis of Vzz. These counts move charge from anions to cations, so they compare only between sites with like neighbours, and to about 0.03 electron. A positive imbalance makes Vzz more positive, but uneven p orbitals, which aren't counted, often outweigh it.", "The remaining notes are on the crystal's structure and ground state.", "In r²SCAN+rVV10, a gap as narrow as this crystal's is often half the real one, or less."]}, "run_times": {"this_property": ["r²SCAN+rVV10 single point with electric field gradients (17 atoms, 60 k-points, 800 eV cutoff): 2.6 min on 16 vCPUs (AMD EPYC).", "r²SCAN+rVV10 single point (17 atoms, 60 k-points): 58 s on 16 vCPUs (AMD EPYC).", "Together these used 58 vCPU-minutes."]}}